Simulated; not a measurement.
{"formula": "PbMgMnBr6", "space_group": "P-31c", "property": "effective masses", "method": {"name": "r²SCAN+U+rVV10 without spin–orbit coupling or phonons, as the bare bands' conductivity masses, averaged over each edge's carriers at 300 K", "program": "The DFT code and BoltzTraP2 26.3.1", "known_error": "We have no test on magnets, whose masses depend strongly on the functional and the U."}, "notes": ["A carrier's mass is the harmonic mean over directions.", "The distance to the next band is the least at one k-point, among the states within 0.1 eV of the edge.", "Spin–orbit coupling on its heavy atoms can change the masses markedly.", "The moments are held in their order, which a real crystal may have lost at 300 K. Another order, even of nearly the same energy, can halve or double a heavy mass.", "These masses can depend strongly on the U, and with the same U two codes differed by a quarter in one of our tests. Real carriers in such a crystal may hop as small polarons, which are left out.", "Coordinates of k are in the reciprocal axes of the conventional cell.", "The remaining notes are on the crystal's structure and ground state.", "In our tests on five chlorides and bromides, the gap in r²SCAN with a U was up to 1.5 eV too narrow.", "With spin–orbit coupling a gap in r²SCAN+U+rVV10 is usually too narrow, so it needn't be nearer the real one than the gap without.", "r²SCAN+U+rVV10 can choose the wrong magnetic order, or give one to a crystal that really has none."], "values": {"electron_mass_mₑ": 0.87, "electron_masses_by_direction_mₑ": {"in the ab plane": 1.1, "along c": 0.59}, "electron_density_of_states_mass_mₑ": 1.5, "effective_density_of_conduction_states_at_300_K_per_cm3": 4.6e+19, "conduction_bottom_at": "H", "distance_to_the_next_conduction_band_of_its_spin_eV": 0.12, "hole_mass_mₑ": 2.0, "hole_masses_by_direction_mₑ": {"in the ab plane": 1.8, "along c": 2.6}, "hole_density_of_states_mass_mₑ": 2.7, "effective_density_of_valence_states_at_300_K_per_cm3": 1.1e+20, "valence_top_at": "near k = (0.33, 0.33, 0.25)", "distance_to_the_next_valence_band_of_its_spin_eV": 0.21}, "structure": {"cell": {"a": 6.882, "c": 12.926}, "sites": [["Pb", "2b", 0, 0, 0], ["Mg", "2c", "1/3", "2/3", 0.25], ["Mn", "2d", "2/3", "1/3", 0.25], ["Br", "12i", -0.0019, 0.3619, 0.6322]], "relaxed_in": "r²SCAN+U+rVV10 (U = 1.7 eV on Mn)", "starting_structure": "a calculated one from the Alexandria database"}, "ground_state": {"method": "r²SCAN+U+rVV10", "program": "dft", "energy_above_hull_meV_per_atom": 33, "magnetic_order": "antiferromagnetic"}, "run_times": {"this_property": ["r²SCAN+U+rVV10 single point with band energies, 6 runs (18 atoms, 75 k-points, spin-polarised): from 16 s (bands at 2 k-points) to 3.2 min (bands at 320 k-points) on 16 vCPUs (Intel Xeon), summing to 11 min.", "BoltzTraP2, band interpolation and Boltzmann transport (18 atoms, 14 bands, 271 irreducible k-points): 5 s on 4 vCPUs (AMD EPYC).", "Together these used 2.9 vCPU-hours."]}}